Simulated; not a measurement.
{"material": "amorphous Zr₀.₇Y₀.₃O₁.₈₅ on Si", "family": "amorphous insulators on silicon, germanium and other cubic channels", "design": {"channel": "Si", "host": "Zr", "guest": "Y", "share": 0.3, "nitrogen": 0}, "what": "one periodic stack of amorphous Zr₀.₇Y₀.₃O₁.₈₅ and Si(001), with two interfaces", "formula": "Y12Zr28O90Si88", "method": "A stack is periodic, with two abrupt interfaces on Si(001), and has no native oxide, interlayer, hydrogen or fixed charge. The insulator has just enough extra anions to take the electrons of the faces' cut bonds. The insulator was melted and quenched between the faces by the learned potential PET-MAD, with every mass set to 25 u, under restraints that keep the channel whole, its back bonds free of anions, the anions apart and the film unpolarised. Then r²SCAN relaxed it for up to about eight steps at one k-point, with the channel's inner planes held, and lined up the two sides by the potentials at their atoms. The insulator's edges are medians over 6 cells of the glass alone, which PET-MAD quenched and r²SCAN relaxed. They are from PBE0 with 1/ε∞ of exact exchange, in one snapshot of PET-MAD's zero-point and 300 K vibrations. The channel's edges are HSE06's at r²SCAN's lattice, with the valence edge raised as spin–orbit coupling raises r²SCAN's. The code is our DFT code, but for the channel's lattice and spin–orbit shift and the glass's ε∞, which are VASP's.", "check_against_measurements": {"summary": "This method failed its check, against internal photoemission from one group on 12 channels and photoemission from seven groups on silicon. Between channels, a change in the insulator's conduction edge over the channel's valence edge was 0.68 eV off (root mean square), where 0.5 was allowed and predicting no change gives 0.70. A change of insulator was 0.69 eV off for electrons, against 0.64, and 0.87 for holes, against 0.92. Without silica, both were about twice as far off as predicting no change. Against internal photoemission, the conduction edges of insulators other than silica lay 0.5 eV too low on silicon, on average, and 0.5 eV too high on germanium. Barriers for holes were 0.7 eV too high on average, and Al₂O₃'s and HfO₂'s on silicon 0.9 to 2.3 eV too high. Nine of the alloy channels weren't compared, SiGe among them. The channel's gap, which the barrier for electrons subtracts, is unchecked, as are the density, the permittivity and the bonds.", "properties": {}}, "caveats": ["The potential feels no long-range field, and it sets where the ions near the interface end up, and so the interface's dipole. Melting eight pairs again in r²SCAN moved their mean barriers by up to 0.7 eV, and the standard errors leave that out.", "A stack has a gap if r²SCAN gives it over 0.3 eV at its one k-point. The others are averaged in, and the mean is unsound if they are the majority.", "By our own rule, a cell is partly crystallised if its cations' strongest Bragg peak is over half a perfect crystal's. Glassy ones have 0.15 to 0.4 of it, and some lie between.", "The hybrid's gaps of these glasses can miss those of real films by about 2 eV either way. Silica's is 9.9 eV against a measured 8.9 (Afanas'ev and Stesmans, 2000)."], "why_null": "On silicon, melts by this potential put the conduction edges of Al₂O₃, AlN and ZrO₂ 0.9 to 1.7 eV below those from internal photoemission, so such melts' barriers are left null where the cations are mostly Al or mostly Zr.", "against_photoemission": "This very pair wasn't compared. In the check's ZrO₂ on Si, the insulator's conduction edge over the channel's valence edge is 0.57 eV below the median of 3 series of measurements (whose values span 1.0 eV), and the barrier for holes is 0.30 eV above the median of 3 series of measurements (whose values span 0.6 eV). This design may miss by another amount.", "this_stack": {"electron_barrier_ev": null, "hole_barrier_ev": null, "r2scan_gap_at_one_k_point_ev": 1.224}, "mean_of_all_stacks": {"electron_barrier_ev": null, "hole_barrier_ev": null, "percent_with_a_gap": 90.0}, "partly_crystallised": false, "strongest_bragg_peak_of_the_cations": 0.194, "mean_atom_of_the_channel_faces": {"bonds_to_insulator_anions": 2.0, "bonds_to_insulator_cations": 0.0, "bonds_along_the_face": 0.0, "share_with_under_four_bonds": 0.0}, "largest_force_left_ev_angstrom": 0.114, "quench_ps": 13.8, "structure_from_learned_potential": {"lattice_angstrom": [[10.88, 0.0, 0.0], [0.0, 10.88, 0.0], [0.0, 0.0, 30.922]], "sites_fractional": [["Si", 0.9922, 0.9857, 0.4418], ["Si", 0.275, 0.2827, 0.4493], ["Si", 0.9799, 0.4818, 0.4438], ["Si", 0.274, 0.7699, 0.439], ["Si", 0.4829, 0.9743, 0.447], ["Si", 0.7745, 0.273, 0.4431], ["Si", 0.4869, 0.487, 0.4397], ["Si", 0.7783, 0.7748, 0.4406], ["Si", 0.1276, 0.3754, 0.4008], ["Si", 0.3775, 0.1279, 0.404], ["Si", 0.1313, 0.8789, 0.3964], ["Si", 0.3789, 0.6264, 0.3954], ["Si", 0.6284, 0.3742, 0.3976], ["Si", 0.8815, 0.1302, 0.3989], ["Si", 0.627, 0.8782, 0.3991], ["Si", 0.8779, 0.6251, 0.398], ["Si", 0.0049, 0.2521, 0.3536], ["Si", 0.2544, 0.0079, 0.354], ["Si", 0.0036, 0.7508, 0.3531], ["Si", 0.2486, 0.5013, 0.3533], ["Si", 0.5012, 0.2471, 0.3545], ["Si", 0.7518, 0.0046, 0.3541], ["Si", 0.5047, 0.7523, 0.3526], ["Si", 0.7502, 0.5017, 0.353], ["Si", 0.125, 0.125, 0.3079], ["Si", 0.375, 0.375, 0.3079], ["Si", 0.125, 0.625, 0.3079], ["Si", 0.375, 0.875, 0.3079], ["Si", 0.625, 0.125, 0.3079], ["Si", 0.875, 0.375, 0.3079], ["Si", 0.625, 0.625, 0.3079], ["Si", 0.875, 0.875, 0.3079], ["Si", 0.0, 0.0, 0.2639], ["Si", 0.25, 0.25, 0.2639], ["Si", 0.0, 0.5, 0.2639], ["Si", 0.25, 0.75, 0.2639], ["Si", 0.5, 0.0, 0.2639], ["Si", 0.75, 0.25, 0.2639], ["Si", 0.5, 0.5, 0.2639], ["Si", 0.75, 0.75, 0.2639], ["Si", 0.125, 0.375, 0.2199], ["Si", 0.375, 0.125, 0.2199], ["Si", 0.125, 0.875, 0.2199], ["Si", 0.375, 0.625, 0.2199], ["Si", 0.625, 0.375, 0.2199], ["Si", 0.875, 0.125, 0.2199], ["Si", 0.625, 0.875, 0.2199], ["Si", 0.875, 0.625, 0.2199], ["Si", 0.0, 0.25, 0.1759], ["Si", 0.25, 0.0, 0.1759], ["Si", 0.0, 0.75, 0.1759], ["Si", 0.25, 0.5, 0.1759], ["Si", 0.5, 0.25, 0.1759], ["Si", 0.75, 0.0, 0.1759], ["Si", 0.5, 0.75, 0.1759], ["Si", 0.75, 0.5, 0.1759], ["Si", 0.125, 0.125, 0.1319], ["Si", 0.375, 0.375, 0.1319], ["Si", 0.125, 0.625, 0.1319], ["Si", 0.375, 0.875, 0.1319], ["Si", 0.625, 0.125, 0.1319], ["Si", 0.875, 0.375, 0.1319], ["Si", 0.625, 0.625, 0.1319], ["Si", 0.875, 0.875, 0.1319], ["Si", 0.0017, 0.0035, 0.0872], ["Si", 0.2454, 0.2512, 0.0855], ["Si", 0.0013, 0.4989, 0.0862], ["Si", 0.2478, 0.7508, 0.0875], ["Si", 0.5002, 0.0026, 0.0864], ["Si", 0.7503, 0.2479, 0.0873], ["Si", 0.5039, 0.5, 0.0876], ["Si", 0.7434, 0.7521, 0.0865], ["Si", 0.1239, 0.3775, 0.0378], ["Si", 0.3726, 0.1253, 0.0419], ["Si", 0.1243, 0.8773, 0.0425], ["Si", 0.3797, 0.6292, 0.045], ["Si", 0.6234, 0.3684, 0.0428], ["Si", 0.8795, 0.1301, 0.0421], ["Si", 0.6239, 0.8818, 0.0397], ["Si", 0.8683, 0.6219, 0.0442], ["Si", 0.9778, 0.2696, 0.9919], ["Si", 0.2664, 0.9841, 0.9969], ["Si", 0.9734, 0.7689, 0.003], ["Si", 0.2802, 0.4887, 0.9996], ["Si", 0.4769, 0.2689, 0.9974], ["Si", 0.7774, 0.9867, 0.9976], ["Si", 0.4725, 0.7757, 0.9982], ["Si", 0.7653, 0.4746, 0.9999], ["O", 0.4367, 0.2559, 0.6123], ["O", 0.3474, 0.1908, 0.8796], ["O", 0.219, 0.3623, 0.8041], ["Zr", 0.7118, 0.0425, 0.8058], ["Zr", 0.8802, 0.1968, 0.7172], ["Y", 0.7351, 0.3909, 0.7874], ["Zr", 0.5929, 0.1599, 0.6367], ["O", 0.3167, 0.5224, 0.5457], ["O", 0.7307, 0.5684, 0.6628], ["O", 0.6998, 0.238, 0.5858], ["Zr", 0.5413, 0.2543, 0.8877], ["Y", 0.8295, 0.1411, 0.8979], ["O", 0.6372, 0.1034, 0.8635], ["Y", 0.388, 0.4708, 0.8279], ["O", 0.5582, 0.5476, 0.4787], ["O", 0.5166, 0.7137, 0.9529], ["O", 0.4819, 0.7405, 0.7275], ["Zr", 0.1341, 0.1166, 0.538], ["Y", 0.1706, 0.7298, 0.8069], ["O", 0.4801, 0.7938, 0.6244], ["O", 0.8874, 0.3869, 0.7325], ["O", 0.2796, 0.73, 0.6677], ["O", 0.3145, 0.9816, 0.6318], ["O", 0.6987, 0.8541, 0.8075], ["O", 0.0748, 0.4859, 0.5718], ["Zr", 0.9813, 0.8696, 0.7252], ["O", 0.1089, 0.9662, 0.6906], ["O", 0.7271, 0.3165, 0.8963], ["O", 0.4948, 0.4363, 0.8933], ["O", 0.3753, 0.3771, 0.9869], ["O", 0.8706, 0.441, 0.8376], ["O", 0.0406, 0.5584, 0.7905], ["Zr", 0.3957, 0.6317, 0.6074], ["O", 0.7213, 0.2085, 0.4863], ["Y", 0.0947, 0.7591, 0.6321], ["Y", 0.6257, 0.6395, 0.5345], ["O", 0.0166, 0.4761, 0.9034], ["O", 0.6541, 0.5698, 0.7651], ["O", 0.4624, 0.7498, 0.547], ["O", 0.2484, 0.7341, 0.5838], ["O", 0.0512, 0.7356, 0.8669], ["O", 0.4755, 0.2664, 0.528], ["Zr", 0.3347, 0.3424, 0.5612], ["Zr", 0.0023, 0.0814, 0.8105], ["O", 0.0233, 0.7048, 0.9594], ["Y", 0.5077, 0.7611, 0.7972], ["O", 0.5319, 0.0382, 0.7859], ["O", 0.8862, 0.8799, 0.4537], ["O", 0.4999, 0.1042, 0.6917], ["Zr", 0.8297, 0.4684, 0.9009], ["Zr", 0.8904, 0.1667, 0.6043], ["Y", 0.4432, 0.8897, 0.6813], ["O", 0.0232, 0.7448, 0.5608], ["O", 0.8175, 0.0066, 0.5775], ["O", 0.7712, 0.4958, 0.5543], ["O", 0.2481, 0.5597, 0.9551], ["O", 0.6579, 0.8467, 0.6821], ["O", 0.112, 0.723, 0.7327], ["O", 0.3205, 0.1448, 0.7661], ["O", 0.2746, 0.0056, 0.5423], ["Zr", 0.1606, 0.6297, 0.5355], ["Zr", 0.5728, 0.6019, 0.907], ["O", 0.0547, 0.0486, 0.5966], ["O", 0.7507, 0.7708, 0.5806], ["Zr", 0.9921, 0.5636, 0.7256], ["O", 0.5252, 0.2203, 0.951], ["O", 0.2423, 0.2484, 0.677], ["O", 0.1581, 0.0363, 0.8521], ["Zr", 0.1216, 0.6236, 0.9135], ["O", 0.9971, 0.206, 0.6631], ["Zr", 0.4097, 0.3662, 0.6646], ["O", 0.3663, 0.876, 0.9844], ["Zr", 0.3132, 0.6148, 0.7154], ["Zr", 0.674, 0.6699, 0.7108], ["Y", 0.8687, 0.7863, 0.8405], ["O", 0.8425, 0.1826, 0.8153], ["O", 0.4049, 0.3498, 0.7321], ["O", 0.7532, 0.0524, 0.9523], ["O", 0.0284, 0.5828, 0.6611], ["O", 0.0238, 0.5267, 0.4922], ["O", 0.0321, 0.0192, 0.4917], ["Zr", 0.5069, 0.1968, 0.7501], ["Zr", 0.7599, 0.8853, 0.6284], ["O", 0.2929, 0.4553, 0.6231], ["O", 0.7063, 0.5224, 0.9539], ["O", 0.5381, 0.3134, 0.8129], ["O", 0.874, 0.9833, 0.853], ["O", 0.218, 0.0463, 0.9521], ["O", 0.1927, 0.2411, 0.5876], ["Zr", 0.2143, 0.2876, 0.7443], ["O", 0.2271, 0.2553, 0.4996], ["O", 0.8738, 0.8731, 0.9884], ["O", 0.7518, 0.7401, 0.4908], ["O", 0.8761, 0.3775, 0.4628], ["O", 0.9173, 0.8484, 0.6578], ["O", 0.0139, 0.2073, 0.9449], ["O", 0.1774, 0.4661, 0.7152], ["O", 0.3364, 0.854, 0.8132], ["Zr", 0.7069, 0.4432, 0.6165], ["O", 0.9614, 0.2308, 0.545], ["O", 0.6057, 0.3363, 0.6624], ["O", 0.0212, 0.8835, 0.7919], ["O", 0.5489, 0.5232, 0.5921], ["O", 0.046, 0.2385, 0.8587], ["O", 0.5536, 0.0287, 0.5884], ["O", 0.6977, 0.2104, 0.7483], ["Y", 0.3524, 0.0436, 0.8245], ["O", 0.8906, 0.3662, 0.6118], ["Zr", 0.6052, 0.1517, 0.5321], ["Zr", 0.4057, 0.9061, 0.5728], ["Y", 0.8826, 0.8547, 0.5329], ["O", 0.3769, 0.3915, 0.4548], ["O", 0.8733, 0.3799, 0.9778], ["Zr", 0.1736, 0.0902, 0.6465], ["O", 0.2116, 0.5475, 0.859], ["O", 0.8623, 0.7067, 0.7314], ["O", 0.4465, 0.5492, 0.6753], ["O", 0.3346, 0.6155, 0.7806], ["O", 0.0501, 0.1934, 0.7566], ["O", 0.7722, 0.1112, 0.659], ["O", 0.377, 0.8699, 0.4552], ["O", 0.5371, 0.0103, 0.4947], ["Y", 0.0948, 0.4005, 0.6375], ["Zr", 0.1734, 0.1531, 0.901], ["O", 0.7496, 0.6309, 0.8809], ["Zr", 0.068, 0.4296, 0.8367], ["Zr", 0.9298, 0.4141, 0.5417], ["O", 0.4906, 0.6451, 0.8527], ["O", 0.2057, 0.7118, 0.4804], ["O", 0.8761, 0.0257, 0.7494]]}, "structure_after_r2scan": {"lattice_angstrom": [[10.88, 0.0, 0.0], [0.0, 10.88, 0.0], [0.0, 0.0, 30.922]], "sites_fractional": [["Si", 0.9885, 0.9828, 0.4401], ["Si", 0.2726, 0.28, 0.4476], ["Si", 0.9757, 0.4785, 0.4425], ["Si", 0.2693, 0.7663, 0.438], ["Si", 0.4777, 0.9702, 0.447], ["Si", 0.7707, 0.2687, 0.4418], ["Si", 0.4846, 0.4833, 0.4385], ["Si", 0.7747, 0.7728, 0.4394], ["Si", 0.1251, 0.3742, 0.4003], ["Si", 0.3758, 0.1254, 0.4041], ["Si", 0.1288, 0.8769, 0.3958], ["Si", 0.3769, 0.6244, 0.3954], ["Si", 0.6262, 0.3718, 0.3969], ["Si", 0.8794, 0.1283, 0.3981], ["Si", 0.6234, 0.8773, 0.399], ["Si", 0.875, 0.6232, 0.3975], ["Si", 0.0034, 0.251, 0.3529], ["Si", 0.2534, 0.0061, 0.3536], ["Si", 0.0016, 0.7492, 0.3526], ["Si", 0.2477, 0.5001, 0.3529], ["Si", 0.4993, 0.2453, 0.354], ["Si", 0.7499, 0.0024, 0.3536], ["Si", 0.5025, 0.7507, 0.3523], ["Si", 0.7485, 0.4995, 0.3525], ["Si", 0.125, 0.125, 0.3079], ["Si", 0.375, 0.375, 0.3079], ["Si", 0.125, 0.625, 0.3079], ["Si", 0.375, 0.875, 0.3079], ["Si", 0.625, 0.125, 0.3079], ["Si", 0.875, 0.375, 0.3079], ["Si", 0.625, 0.625, 0.3079], ["Si", 0.875, 0.875, 0.3079], ["Si", 0.0, 0.0, 0.2639], ["Si", 0.25, 0.25, 0.2639], ["Si", 0.0, 0.5, 0.2639], ["Si", 0.25, 0.75, 0.2639], ["Si", 0.5, 0.0, 0.2639], ["Si", 0.75, 0.25, 0.2639], ["Si", 0.5, 0.5, 0.2639], ["Si", 0.75, 0.75, 0.2639], ["Si", 0.125, 0.375, 0.2199], ["Si", 0.375, 0.125, 0.2199], ["Si", 0.125, 0.875, 0.2199], ["Si", 0.375, 0.625, 0.2199], ["Si", 0.625, 0.375, 0.2199], ["Si", 0.875, 0.125, 0.2199], ["Si", 0.625, 0.875, 0.2199], ["Si", 0.875, 0.625, 0.2199], ["Si", 0.0, 0.25, 0.1759], ["Si", 0.25, 0.0, 0.1759], ["Si", 0.0, 0.75, 0.1759], ["Si", 0.25, 0.5, 0.1759], ["Si", 0.5, 0.25, 0.1759], ["Si", 0.75, 0.0, 0.1759], ["Si", 0.5, 0.75, 0.1759], ["Si", 0.75, 0.5, 0.1759], ["Si", 0.125, 0.125, 0.1319], ["Si", 0.375, 0.375, 0.1319], ["Si", 0.125, 0.625, 0.1319], ["Si", 0.375, 0.875, 0.1319], ["Si", 0.625, 0.125, 0.1319], ["Si", 0.875, 0.375, 0.1319], ["Si", 0.625, 0.625, 0.1319], ["Si", 0.875, 0.875, 0.1319], ["Si", 0.0018, 0.0031, 0.087], ["Si", 0.2457, 0.2506, 0.0855], ["Si", 0.0007, 0.4985, 0.086], ["Si", 0.248, 0.7506, 0.0875], ["Si", 0.5005, 0.0014, 0.0863], ["Si", 0.7508, 0.2474, 0.0873], ["Si", 0.5032, 0.5004, 0.0875], ["Si", 0.7437, 0.7515, 0.0864], ["Si", 0.1231, 0.3763, 0.0376], ["Si", 0.372, 0.1237, 0.0417], ["Si", 0.1238, 0.876, 0.0423], ["Si", 0.3784, 0.6284, 0.0444], ["Si", 0.6226, 0.3678, 0.0428], ["Si", 0.8782, 0.1286, 0.0415], ["Si", 0.6236, 0.8802, 0.0392], ["Si", 0.8679, 0.6209, 0.0436], ["Si", 0.9764, 0.2685, 0.9919], ["Si", 0.2659, 0.982, 0.9969], ["Si", 0.9737, 0.7676, 0.0027], ["Si", 0.2796, 0.4863, 0.9997], ["Si", 0.4766, 0.2674, 0.9978], ["Si", 0.7772, 0.9843, 0.9973], ["Si", 0.4717, 0.7744, 0.998], ["Si", 0.7641, 0.4733, 0.9997], ["O", 0.4326, 0.2511, 0.6114], ["O", 0.3456, 0.1876, 0.879], ["O", 0.2161, 0.3591, 0.803], ["Zr", 0.7093, 0.038, 0.8051], ["Zr", 0.8761, 0.1906, 0.7153], ["Y", 0.7333, 0.384, 0.7869], ["Zr", 0.588, 0.1562, 0.6361], ["O", 0.3124, 0.5184, 0.5442], ["O", 0.7257, 0.5649, 0.6621], ["O", 0.6952, 0.233, 0.585], ["Zr", 0.5398, 0.2508, 0.888], ["Y", 0.8287, 0.1369, 0.8976], ["O", 0.6366, 0.1014, 0.8624], ["Y", 0.3856, 0.4678, 0.827], ["O", 0.5566, 0.5428, 0.4778], ["O", 0.5163, 0.713, 0.9523], ["O", 0.4794, 0.736, 0.7265], ["Zr", 0.1308, 0.112, 0.5359], ["Y", 0.1669, 0.7247, 0.8064], ["O", 0.477, 0.7881, 0.6228], ["O", 0.8864, 0.3808, 0.731], ["O", 0.2766, 0.7324, 0.6675], ["O", 0.3108, 0.9768, 0.6297], ["O", 0.6959, 0.8495, 0.8057], ["O", 0.0704, 0.4797, 0.5702], ["Zr", 0.9782, 0.8652, 0.7241], ["O", 0.1045, 0.9559, 0.6869], ["O", 0.7267, 0.3122, 0.896], ["O", 0.4949, 0.433, 0.8913], ["O", 0.3759, 0.3758, 0.9866], ["O", 0.8679, 0.4374, 0.8371], ["O", 0.0367, 0.5527, 0.7893], ["Zr", 0.3927, 0.6268, 0.6056], ["O", 0.7162, 0.204, 0.485], ["Y", 0.092, 0.7612, 0.6313], ["Y", 0.623, 0.6344, 0.5329], ["O", 0.014, 0.4751, 0.9027], ["O", 0.6536, 0.5636, 0.7638], ["O", 0.4581, 0.7431, 0.5461], ["O", 0.2444, 0.7285, 0.5831], ["O", 0.0464, 0.7304, 0.8655], ["O", 0.4717, 0.2605, 0.5274], ["Zr", 0.3309, 0.3384, 0.56], ["Zr", 0.0001, 0.0782, 0.8098], ["O", 0.025, 0.704, 0.9589], ["Y", 0.5026, 0.7588, 0.7965], ["O", 0.5279, 0.0324, 0.7858], ["O", 0.8823, 0.878, 0.4527], ["O", 0.4963, 0.0987, 0.691], ["Zr", 0.8278, 0.4654, 0.9008], ["Zr", 0.8867, 0.1618, 0.6032], ["Y", 0.4395, 0.8841, 0.6797], ["O", 0.0203, 0.7425, 0.5601], ["O", 0.8125, 0.002, 0.5766], ["O", 0.7672, 0.4911, 0.5535], ["O", 0.2466, 0.5538, 0.9542], ["O", 0.6535, 0.8433, 0.6808], ["O", 0.1108, 0.7173, 0.7322], ["O", 0.3168, 0.1396, 0.7658], ["O", 0.2698, 0.9997, 0.5408], ["Zr", 0.1557, 0.6257, 0.5344], ["Zr", 0.5707, 0.5996, 0.9067], ["O", 0.0506, 0.0434, 0.5947], ["O", 0.747, 0.7655, 0.579], ["Zr", 0.99, 0.5588, 0.7245], ["O", 0.5247, 0.2185, 0.951], ["O", 0.237, 0.2437, 0.6759], ["O", 0.1542, 0.0335, 0.8522], ["Zr", 0.1212, 0.6215, 0.9132], ["O", 0.9948, 0.2005, 0.6611], ["Zr", 0.404, 0.3614, 0.6638], ["O", 0.3659, 0.8747, 0.9835], ["Zr", 0.3065, 0.6139, 0.7145], ["Zr", 0.6723, 0.6673, 0.7103], ["Y", 0.8649, 0.7814, 0.8399], ["O", 0.8406, 0.1796, 0.8137], ["O", 0.4019, 0.3423, 0.7309], ["O", 0.7517, 0.0472, 0.9511], ["O", 0.0293, 0.581, 0.6603], ["O", 0.019, 0.5228, 0.4913], ["O", 0.0291, 0.0162, 0.49], ["Zr", 0.5037, 0.1912, 0.75], ["Zr", 0.7539, 0.8797, 0.6265], ["O", 0.2883, 0.4485, 0.6209], ["O", 0.7054, 0.5208, 0.9532], ["O", 0.5348, 0.3089, 0.8113], ["O", 0.8695, 0.9799, 0.8511], ["O", 0.2161, 0.0441, 0.9519], ["O", 0.1899, 0.2353, 0.5863], ["Zr", 0.2114, 0.2822, 0.7436], ["O", 0.2229, 0.2503, 0.4979], ["O", 0.874, 0.8711, 0.9873], ["O", 0.7482, 0.7382, 0.4898], ["O", 0.8723, 0.3735, 0.4617], ["O", 0.9101, 0.8425, 0.6566], ["O", 0.0112, 0.2071, 0.9443], ["O", 0.1748, 0.4616, 0.7141], ["O", 0.331, 0.8501, 0.8128], ["Zr", 0.7033, 0.439, 0.6156], ["O", 0.9567, 0.2264, 0.5441], ["O", 0.6, 0.3335, 0.6609], ["O", 0.0204, 0.8806, 0.7906], ["O", 0.5454, 0.5184, 0.5909], ["O", 0.0434, 0.236, 0.8576], ["O", 0.5511, 0.0227, 0.5886], ["O", 0.6943, 0.2045, 0.7474], ["Y", 0.3481, 0.0399, 0.8245], ["O", 0.8857, 0.3615, 0.611], ["Zr", 0.6025, 0.1466, 0.5312], ["Zr", 0.4029, 0.9014, 0.5707], ["Y", 0.8798, 0.8513, 0.5315], ["O", 0.3739, 0.3889, 0.4541], ["O", 0.8719, 0.3786, 0.9774], ["Zr", 0.1702, 0.0861, 0.6442], ["O", 0.2089, 0.5442, 0.8578], ["O", 0.8613, 0.7031, 0.7303], ["O", 0.4361, 0.5448, 0.6737], ["O", 0.3327, 0.6127, 0.7797], ["O", 0.0489, 0.1862, 0.7556], ["O", 0.7687, 0.1115, 0.6587], ["O", 0.3723, 0.8655, 0.4549], ["O", 0.5289, 0.0034, 0.4957], ["Y", 0.0906, 0.3969, 0.6359], ["Zr", 0.1711, 0.1511, 0.9012], ["O", 0.7468, 0.6275, 0.8799], ["Zr", 0.0648, 0.4259, 0.8363], ["Zr", 0.9249, 0.4091, 0.5399], ["O", 0.4885, 0.6432, 0.8522], ["O", 0.1996, 0.7079, 0.4794], ["O", 0.8741, 0.0203, 0.7474]]}, "definitions": "The barrier for holes is the channel's valence edge less the insulator's, and that for electrons is the insulator's conduction edge less the channel's. By our own rule, the glass's valence edge passes over one filled level for every 20 anions, which in oxides usually puts it 0.2 to 0.7 eV under the highest, and with nitrogen can put it further. Its conduction edge passes over up to as many empty levels that are spread over fewer than ten atoms.", "run_times": ["r²SCAN and HSE06 on the channel's crystal in our DFT code (8 atoms): 26 s on 16 vCPUs (Intel Xeon).", "melt, quench and vibrations of the glass with PET-MAD, 6 runs (97 atoms): 1,928 to 1,986 s each on 4 vCPUs (AMD EPYC).", "r²SCAN relaxation of the glass in our DFT code, 6 runs (97 atoms): 87 to 364 s each on 16 vCPUs (AMD EPYC, Intel Xeon).", "levels of the glass in our DFT code, once with HSE06 and twice with dielectric-dependent PBE0, 6 runs (97 atoms): 186 to 723 s each on 16 vCPUs (AMD EPYC, Intel Xeon).", "melt and quench of the insulator on the channel with PET-MAD, 10 runs (218 atoms): 582 to 1,185 s each on 16 vCPUs (AMD EPYC, Intel Xeon).", "r²SCAN relaxation of the stack in our DFT code, 10 runs (218 atoms): 94 to 195 s each on 16 vCPUs (AMD EPYC, Intel Xeon)."]}